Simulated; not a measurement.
{"formula": "CaCoSi2", "space_group": "P2_1/m", "property": "relaxed structure and formation energy", "method": {"name": "r²SCAN", "program": "dft", "known_error": "On alloys and other crystals with few anions or none in our tests, it missed measured formation enthalpies by 0.05 eV per atom and volumes by 1.5% on average. Its competing phases and elements may have used one too. Put on one zero, their energies agreed within 0.13 meV per atom in nine of ten, but about one magnetic run in fifty ended in another state."}, "notes": ["A learned potential took the relaxation's first steps, and DFT finished it. No distortion of lower symmetry was looked for, except any that an order of spins or orbitals brings, so the crystal may be unstable against one.", "The hull is built from a list of measured and predicted phases of these elements, in the same method. Most of those were relaxed by a learned potential and then loosely by DFT, which in a few left the potential's cell as it was.", "In our tests the cohesive energies of 22 transition metals missed by 0.4 eV per atom on average, and a compound carries its elements' errors in proportion.", "The states at the Fermi level are averaged over about 0.1 eV.", "A label such as Si1 counts that element's sites, in the structure's order.", "The formation energy is relative to fcc Ca, ferromagnetic fcc Co (lower in r²SCAN than its usual form) and diamond Si.", "Our list of phases has no other structure of this formula, so none was compared.", "r²SCAN puts the magnetic metals Cr, Fe and Co too low in energy beside many of their compounds, so one that has been made can seem unstable, most of all where that element is among its competing phases. In our tests, the formation energies of CoSb, Co₂P, Zr₂Co, HfCo₂, FeGe, FeSi and Cr₃Si lay about 0.1 to 0.2 eV per atom above measured ones, but those of Pt's alloys with Cr or Fe (CrPt₃, FePt, FePt₃ and Fe₃Pt) lay about as far below."], "structure": {"cell": {"a": 4.354, "b": 3.922, "c": 7.898, "beta": 103.38}, "sites": [["Ca", "2e", 0.096, 0.25, 0.2004], ["Co", "2e", 0.3819, 0.25, 0.6053], ["Si", "2e", 0.4653, 0.25, 0.9045], ["Si", "2e", 0.8299, 0.25, 0.5084]], "relaxed_in": "r²SCAN", "before_relaxation": {"source": "a calculated one from the Alexandria database", "space_group": "P2_1/m", "cell": {"a": 4.385, "b": 3.929, "c": 7.963, "beta": 103.1}, "sites": [["Ca", "2e", 0.0932, 0.25, 0.1992], ["Co", "2e", 0.3817, 0.25, 0.6066], ["Si", "2e", 0.4645, 0.25, 0.9053], ["Si", "2e", 0.8312, 0.25, 0.5109]]}}, "values": {"formation_energy_eV_per_atom": -0.527, "energy_above_hull_meV_per_atom": 17, "cohesive_energy_eV_per_atom": 4.56, "band_gap_eV": 0.0, "states_at_fermi_level_per_eV_per_atom": 0.31, "unenhanced_sommerfeld_coefficient_mJ_per_K2_per_mol_of_atoms": 0.74, "density_g_per_cm3": 3.93, "volume_Å3_per_atom": 16.4, "magnetic_order": "none", "dimensions_of_bonding": 3, "is_polar": false, "nearest_neighbours_Å": {"Co–Si": 2.25, "Ca–Si": 2.93}, "neighbours": {"Ca": "10 Si at 2.93 to 3.54 Å, 5 Co (2 at 3.12, 1 at 3.15 and 2 at 3.47 Å) and 2 Ca at 3.65 Å", "Co": "5 Si at 2.25 to 2.35 Å, 2 Co at 2.91 Å and 3 Ca (2 at 3.12 and 1 at 3.15 Å)", "Si1": "1 Co at 2.31 Å, 2 Si at 2.45 Å and 6 Ca at 2.99 to 3.17 Å", "Si2": "4 Co (1 at 2.25, 2 at 2.26 and 1 at 2.35 Å), 2 Si at 2.48 Å and 3 Ca (1 at 2.93 and 2 at 2.98 Å) [1 more Ca at 3.54 Å]"}, "lowest_mixture_of_other_formulas": [{"formula": "CaSi", "space_group": "Cmcm", "share_of_atoms": 0.5, "formation_energy_eV_per_atom": -0.609, "structure_is_from": "the Materials Project"}, {"formula": "CoSi", "space_group": "P2_13", "share_of_atoms": 0.5, "formation_energy_eV_per_atom": -0.479, "structure_is_from": "the Materials Project"}], "energy_above_that_mixture_meV_per_atom": 17}, "notes_on_the_results": {"notes": ["The relaxed crystal is itself among the listed phases, one from Alexandria.", "No lower state came from starting with parallel or opposed spins."]}, "run_times": {"relaxation_and_ground_state": ["The learned potential PET-OMat, first guess at the structure, which DFT may not use (8 atoms): 10 s on 4 vCPUs (AMD EPYC).", "r²SCAN single point, 9 runs (8 atoms): from 10 s (72 k-points, spin-polarised) to 30 s (240 k-points, spin-polarised, light settings) on 4 vCPUs (AMD EPYC), summing to 2.5 min.", "r²SCAN single point, 5 runs: from 10 s (16 atoms, 140 k-points, spin-polarised, light settings) to 17 s (16 atoms, 144 k-points, spin-polarised, light settings) on 16 vCPUs (AMD EPYC), summing to 59 s.", "r²SCAN relaxation, 2 runs (8 atoms): 10 s (280 k-points, 6 steps) and 10 s (700 k-points, 3 steps) on 16 vCPUs (AMD EPYC).", "r²SCAN single point with band energies (8 atoms, 336 k-points, bands at 459 k-points): 11 s on 16 vCPUs (AMD EPYC).", "Together these used 35 vCPU-minutes."]}}